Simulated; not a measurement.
{"formula": "Hg3CdS4", "space_group": "Pmn2_1", "property": "point defect", "of": {"defect": "N on S's site", "site": ["S", "2a", 0, 0.8332, 0.1262]}, "method": {"name": "HSE06 supercell at one k-point, with the atoms held where r²SCAN+rVV10 left them after a search in PBEsol, and corrected for its size", "program": "VASP 6.6.1, with our DFT code for the band gap and the permittivities, and pydefect 0.10.1 for the correction"}, "caution": "Some of these results are doubtful; see the notes after them.", "values": {"host_band_gap_eV": 0.89, "stable_charges": null, "transition_levels": [{"charges": "+3/-1", "above_valence_band_eV": null, "below_conduction_band_eV": null}]}, "structure": {"cell": {"a": 8.323, "b": 7.209, "c": 6.791}, "sites": [["Hg", "2a", 0, 0.1672, 0], ["Hg", "4b", 0.2497, 0.3333, 0.4999], ["Cd", "2a", 0, 0.8327, 0.4997], ["S", "2a", 0, 0.1641, 0.6231], ["S", "2a", 0, 0.8332, 0.1262], ["S", "4b", 0.2486, 0.6673, 0.6229]], "relaxed_in": "r²SCAN+rVV10", "starting_structure": "a calculated one from the Alexandria database"}, "ground_state": {"method": "r²SCAN+rVV10", "program": "our DFT code", "energy_above_hull_meV_per_atom": 36, "magnetic_order": "none"}, "notes_on_the_results": {"notes": ["Charges from +3 to −1 were calculated, in a supercell of 48 atoms whose images lie 9.9 Å apart. There, at one mean-value k-point, away from Γ, VASP relaxed 19 defect structures with PBEsol, and then, with r²SCAN+rVV10, the best at each charge that the defect held. A relaxation stops, often at its first step in the second functional, once it is predicted to gain under 4 meV more in the first or 8 meV in the second, and that gain is counted. One that runs out of steps may have up to 50 meV left. The size correction (after Kumagai and Oba) uses a static permittivity of 15.6 to 16.8 by axis, from our DFT code's perturbation theory with r²SCAN. That functional gives this crystal a direct gap of only 0.31 eV, so the permittivity is a rough one, from a coarse k-mesh that avoids the points of high symmetry. Of three sites it is on the one that is lowest at a charge of −1, by 0.01 and 0.02 eV in PBEsol. Its other charges were started only there, and on another site its levels may differ.", "VASP then ran HSE06 on four of the defect's structures and on the perfect cell, with the atoms held. Those are the states that were stable in r²SCAN or might become so, and the hybrid hasn't tested any other charge. The valence-band top is the perfect cell's highest level, moved by r²SCAN's step from its k-point to the true top, and the gap of 0.9 eV is HSE06's by our DFT code. These values leave out spin–orbit coupling, which narrows the ground state's gap by 0.04 eV.", "As the Fermi level rises through the gap, the defect's charge seems to go from +3 to −1. (+3/−1) isn't settled: at a charge of +1, a further electron may well be held like the one before it, but this method can't show by how much. The charge of −1 may not be stable at all, since the state at a charge of +1 may lie lower.", "Counting from the valence-band top, the study from r²SCAN+rVV10's energies, in the same gap, has (+3/−1) unsettled at 0.41 eV.", "At a charge of −1, it has 3 Hg at 2.19 Å and 1 Cd at 2.19 Å, where S had 1 Cd at 2.54 Å and 3 Hg at 2.55 Å. At a charge of +3, with two unpaired electrons and 61% of the atoms' spin on one N, it has 1 S at 1.56 Å and 1 Cd at 2.18 Å, where S had 1 Cd at 2.54 Å and 3 Hg at 2.55 Å (of which 3 Hg are now 3.11 to 5.34 Å away), and lies 2.9 Å off the site, and 5 Hg atoms have moved 0.6 to 0.8 Å away from the defect's site.", "At a charge of +3, HSE06 leaves a force of 0.7 eV/Å, net of any in the perfect cell, on an atom, so that state might gain up to some tenths of an eV by relaxing.", "At a charge of +1 at least one starting structure didn't settle, or rearranged the whole cell, and is left out.", "These further numbers aren't settled. By HSE06's own states, at +3, +2, +1 and −1, (+3/−1) lies 0.34 eV below the conduction-band bottom, and (+2/+1) lies 0.30 eV inside the conduction band.", "Each charge's spin was chosen at a k-point that splits degenerate levels, and in PBEsol unless another came close there, so a higher one may be the true one. At a charge of +3 it has moved so far that it is really an interstitial beside a vacancy. Only the nearest neighbours are listed, so longer bonds may be left out.", "Another form of this crystal is 1 meV per atom lower, so this one may be unstable to a distortion that this supercell can't hold.", "The remaining notes are on the crystal's structure and ground state.", "In r²SCAN+rVV10, a gap as narrow as this crystal's is often half the real one, or less."], "on_the_method": {"known_error": "Only two deep acceptors' levels were checked, which were 0.06 and 0.13 eV deeper than measured."}}, "run_times": {"this_property": ["Our DFT code, r²SCAN single point, 2 runs (16 atoms): 17 s (24 k-points) and 50 s (96 k-points) on 4 vCPUs (AMD EPYC).", "Our DFT code, r²SCAN single point with band energies (16 atoms, 72 k-points, bands at 93 k-points): 28 s on 16 vCPUs (AMD EPYC).", "Our DFT code, r²SCAN single point with band energies (16 atoms, 72 k-points, bands at 4 k-points): 35 s on 4 vCPUs (AMD EPYC).", "Our DFT code, HSE06 single point (16 atoms, 54 k-points): 2.0 min on 32 vCPUs (AMD EPYC).", "Our DFT code, r²SCAN single point with band energies (16 atoms, 54 k-points, bands at 4 k-points): 30 s on 4 vCPUs (AMD EPYC).", "Our DFT code, r²SCAN DFPT permittivity and Born charges with their ground state (16 atoms, 24 k-points): 4.3 min on 16 vCPUs (AMD EPYC).", "Our DFT code, r²SCAN DFPT Γ-point phonons with their ground state (16 atoms, 24 k-points): 37 min on 16 vCPUs (AMD EPYC).", "pydefect, finite-size charge corrections, 24 runs: 2 to 3 s each on 4 vCPUs, summing to 50 s.", "Its runs, timed or not, include those on the perfect crystal, and the semilocal search for the defect's structures."]}}